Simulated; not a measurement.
{"formula": "Ca3CuIrO6", "space_group": "C2/c", "property": "relaxed structure and formation energy", "method": {"name": "r²SCAN", "program": "Our DFT code, and our DFT code for spin–orbit coupling, in r²SCAN's locally collinear form", "known_error": "On oxides and halides in our tests, it missed measured formation enthalpies by 0.07 eV per atom and volumes by 1% on average. Its competing phases and elements may have used any of our builds. Put on one zero, their energies agreed within 0.13 meV per atom in nine of ten, but about one magnetic run in fifty ended in another state."}, "notes": ["A learned potential took the relaxation's first steps, and DFT finished it. No distortion of lower symmetry was looked for, except any that an order of spins or orbitals brings, so the crystal may be unstable against one.", "The values with spin–orbit coupling rest on a further run, with no atom moved and the spins started along c. All the others leave it out. In our tests on six compounds, our DFT code and VASP differed by 0.01 eV per atom on average in the coupling's effect on the formation energy.", "The hull is built from a list of measured and predicted phases of these elements, in the same method. Most of those were relaxed by a learned potential and then loosely by DFT, which in a few left the potential's cell as it was.", "In our tests the cohesive energies of 22 transition metals missed by 0.4 eV per atom on average, and a compound carries its elements' errors in proportion.", "A label such as Ca1 counts that element's sites, in the structure's order.", "The formation energy is relative to fcc Ca, fcc Cu, fcc Ir and O₂ molecules.", "Our list of phases has no other structure of this formula, so none was compared.", "r²SCAN binds monovalent Cu in oxides too weakly against divalent Cu and the metal, by about 0.1 eV for each Cu atom in our test against measurement. So it makes Cu₂O unstable against CuO and Cu, though the real one is stable.", "The magnetic orders were compared without spin–orbit coupling, which is strong on Ir, and can change which is lowest.", "r²SCAN can choose the wrong magnetic order, or give one to a crystal that really has none."], "caution": "Some of these results are doubtful; see the notes after them.", "structure": {"cell": {"a": 8.982, "b": 9.308, "c": 6.458, "beta": 89.89}, "sites": [["Ca", "4e", 0, 0.0994, 0.25], ["Ca", "8f", 0.1887, 0.4228, 0.3775], ["Cu", "4e", 0, 0.6836, 0.25], ["Ir", "4c", 0.25, 0.25, 0], ["O", "8f", 0.0541, 0.3482, 0.0426], ["O", "8f", 0.1428, 0.0685, 0.934], ["O", "8f", 0.2154, 0.3183, 0.7054]], "relaxed_in": "r²SCAN", "before_relaxation": {"source": "a measured one from the Crystallography Open Database", "space_group": "C2/c", "cell": {"a": 9.032, "b": 9.295, "c": 6.466, "beta": 91.35}, "sites": [["Ca", "4e", 0, 0.1029, 0.25], ["Ca", "8f", 0.184, 0.4275, 0.3849], ["Cu", "4e", 0, 0.6977, 0.25], ["Ir", "4c", 0.25, 0.25, 0], ["O", "8f", 0.059, 0.355, 0.048], ["O", "8f", 0.138, 0.071, 0.929], ["O", "8f", 0.222, 0.312, 0.708]]}}, "values": {"formation_energy_eV_per_atom": -2.151, "energy_above_hull_meV_per_atom": 38, "cohesive_energy_eV_per_atom": 5.27, "band_gap_eV": 0.32, "gap_is_direct": true, "least_direct_gap_eV": 0.32, "density_g_per_cm3": 5.81, "volume_Å3_per_atom": 12.27, "magnetic_order": "antiferromagnetic", "kind_of_order_is_decided_in_this_method": true, "net_moment_μB_per_formula_unit": 0.0, "formation_energy_with_spin_orbit_eV_per_atom": -2.163, "band_gap_with_spin_orbit_eV": 0.28, "dimensions_of_bonding": 3, "is_polar": false, "nearest_neighbours_Å": {"Cu–O": 1.96, "Ir–O": 1.99, "Ca–O": 2.34}, "neighbours": {"Ca1": "8 O at 2.35 to 2.72 Å", "Ca2": "8 O at 2.34 to 2.67 Å", "Cu": "4 O (2 at 1.96 and 2 at 1.97 Å) [CuO₄ square, angles 84 to 96°]", "Ir": "6 O (2 at 1.99, 2 at 2.00 and 2 at 2.03 Å) [IrO₆ octahedron, angles 81 to 99°]", "O1 and O3": "1 Cu at 1.96 to 1.97 Å, 1 Ir at 2.00 to 2.03 Å (Cu–O–Ir 91°) and 4 Ca at 2.34 to 2.72 Å", "O2": "1 Ir at 1.99 Å and 4 Ca at 2.35 to 2.52 Å"}, "shortest_distances_of_other_pairs_Å": {"Cu–Ir": 2.84, "Ca–Ir": 2.97, "Ca–Cu": 3.07, "Ca–Ca": 3.34}, "lowest_mixture_of_other_formulas": [{"formula": "Ca5Ir3O12", "space_group": "P-62m", "share_of_atoms": 0.519, "formation_energy_eV_per_atom": -2.159, "structure_is_from": "OQMD"}, {"formula": "Ca2CuO3", "space_group": "Immm", "share_of_atoms": 0.405, "formation_energy_eV_per_atom": -2.418, "structure_is_from": "the Materials Project"}, {"formula": "CaCu3O4", "space_group": "Pm-3n", "share_of_atoms": 0.062, "formation_energy_eV_per_atom": -1.402, "structure_is_from": "the Materials Project"}, {"formula": "Ir", "share_of_atoms": 0.013}], "energy_above_that_mixture_meV_per_atom": 38}, "measured": ["Measured at an unlisted temperature: a = 9.032 Å, b = 9.295 Å, c = 6.466 Å and β = 91.35° (Tomaszewska and Müller-Buschbaum, Zeitschrift für anorganische und allgemeine Chemie, 1993; COD 2002621). The relaxed volume is 0.5% smaller. In the measured cell, the relaxed fractional coordinates put every atom within 0.14 Å of its measured place. One Cu atom's 4 nearest O in the measured crystal lie at a mean of 2.04 Å, and in the relaxed one the same atoms lie at a mean of 1.96 Å. Either the calculation or the measurement may be at fault, since published coordinates are often much less sure than the cell.", "Measured: volume 12.33 Å³/atom (diffraction)."], "notes_on_the_results": {"notes": ["Through its 8 O, Ca1 shares faces with 4 Ca and 2 Ir, edges with 4 Ca, and corners with 4 Ca, 4 Cu and 2 Ir. Through its 8 O, Ca2 shares faces with 4 Ca and 2 Ir, edges with 4 Ca and 2 Cu, and corners with 4 Ca, 2 Cu and 2 Ir. Through its 4 O, Cu shares edges with 4 Ca and 2 Ir, and corners with 8 Ca. Through its 6 O, Ir shares faces with 6 Ca, edges with 2 Cu, and corners with 6 Ca.", "The relaxed crystal is itself among the listed phases, one from the Materials Project, and the Materials Project or the COD lists a sample in its space group.", "The band gap is direct, at the zone-boundary point k = (0, 1, 0). The conduction bands are as low at a point near k = (0.59, 0.24, 0.14), to within 0.01 eV. Here k is in the reciprocal axes of the conventional cell.", "Spin–orbit coupling changes the gap by at most a third, and on average narrows the direct gaps by under a third of the least one, so the bands are taken not to be inverted by it.", "Without a U, the gap in r²SCAN of a compound with moments on an open d shell can be several times too narrow.", "The two runs' gaps are 0.28 eV with the coupling and 0.33 eV without it. The gap with the coupling is given as it stands, so its difference from the ground state's own gap includes the change of PAW data. With the coupling, single spins ended up to 27° from their starting order and axis, so its changes include that.", "With spin–orbit coupling, Ir's spin density can point many ways within each atom, and r²SCAN has no unique form for that. The run with it takes the locally collinear form, which follows the spin's direction at each point. The gap and Ir's spin can depend strongly on that choice, and on the code. The projected form, which is our DFT code's default and takes only the spin along one axis, tends to give narrower gaps, and the multicollinear form wider ones. None is known to be the most accurate. We haven't tested this form's energies or densities of states against another code."]}, "run_times": {"relaxation_and_ground_state": ["The learned potential PET-MAD, first guess at the structure, which DFT may not use (22 atoms): 11 s on 4 vCPUs (Intel Xeon).", "Our DFT code, r²SCAN single point (22 atoms, 32 k-points, spin-polarised): 19 s on 4 vCPUs (AMD EPYC).", "Our DFT code, r²SCAN single point, 16 runs: from 9 s (22 atoms, 96 k-points, light settings) to 54 s (22 atoms, 144 k-points, spin-polarised) on 16 vCPUs (AMD EPYC), summing to 6.2 min.", "Our DFT code, r²SCAN relaxation, 3 runs (22 atoms, spin-polarised): from 28 s to 59 s (both of those: 80 k-points, 5 steps) on 16 vCPUs (AMD EPYC), summing to 2.0 min.", "Our DFT code, r²SCAN single point with band energies, 2 runs (22 atoms, 144 k-points, spin-polarised): 74 s (bands at 42 k-points) and 1.8 min (bands at 250 k-points) on 16 vCPUs (AMD EPYC).", "Our DFT code, r²SCAN single point with band energies (22 atoms, 48 k-points, bands at 19 k-points, spin-polarised): 51 s on 16 vCPUs (Intel Xeon).", "Our DFT code, r²SCAN+SOC single point with band energies (22 atoms, 48 k-points, bands at 19 k-points, with a search for the band edges over many further k-points): 4.7 min on 16 vCPUs (Intel Xeon).", "Together these used 4.5 vCPU-hours."]}}